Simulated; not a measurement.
{"formula": "YAl3O6", "space_group": "C2/c", "property": "electronic permittivity and Born charges", "method": {"name": "HSE06 perturbation theory, with the ions held, on the structure from r²SCAN", "program": "dft", "known_error": "In our tests of HSE06 on 19 crystals without moments, the electronic permittivity was typically 2% from the measured one, and at worst 35% too low."}, "notes": ["The indices and the reflectance, at normal incidence, hold well below the gap and above the vibrations, and the polarisability is by Clausius and Mossotti's relation. A single permittivity is a mean over directions, and the single index and the reflectance follow from the mean electronic permittivity. The principal indices are listed lowest first, and the birefringence is their spread.", "Tensors have x along a and y in the plane of a and b, and a Born tensor is that of the atom at its site's listed position, with a row for each direction of the field. An element's sites are numbered in the structure's order.", "The structure's stability wasn't tested in HSE06.", "The remaining notes are on the crystal's structure and ground state.", "The gap in r²SCAN is typically 20 to 30% too narrow, by our tests."], "caution": "The crystal's structure or ground state is in some doubt; see the notes after the results.", "values": {"electronic_permittivity": 3.17, "refractive_index": 1.78, "principal_refractive_indices": [1.76, 1.779, 1.807], "birefringence": 0.047, "reflectance_below_the_gap": 0.079, "electronic_polarisability_Å3_per_formula_unit": 10.7, "electronic_permittivity_tensor": [[3.11, 0, 0.04], [0, 3.16, 0], [0.04, 0, 3.26]], "born_charges_e": [{"site": "Y", "mean": 3.69, "tensor": [[3.28, 0, 0.04], [0, 3.79, 0], [0.02, 0, 4.0]]}, {"site": "Al1", "mean": 3.05, "tensor": [[2.87, 0, -0.16], [0, 3.17, 0], [-0.22, 0, 3.12]]}, {"site": "Al2", "mean": 2.67, "tensor": [[2.81, -0.03, 0.1], [0.04, 2.52, 0.01], [0.11, -0.1, 2.7]]}, {"site": "O1", "mean": -2.03, "tensor": [[-2.12, 0.01, -0.08], [0.01, -2.01, -0.01], [-0.04, 0.06, -1.95]]}, {"site": "O2", "mean": -2.02, "tensor": [[-1.87, 0.28, -0.16], [0.29, -2.02, -0.13], [-0.17, -0.16, -2.16]]}, {"site": "O3", "mean": -2.0, "tensor": [[-1.88, -0.04, 0.19], [-0.05, -1.97, -0.02], [0.21, -0.01, -2.14]]}]}, "structure": {"cell": {"a": 9.83, "b": 8.524, "c": 5.253, "beta": 104.29}, "sites": [["Y", "4e", 0, 0.1819, 0.25], ["Al", "4e", 0, 0.5869, 0.25], ["Al", "8f", 0.2141, 0.1011, 0.7844], ["O", "8f", 0.1015, 0.4113, 0.1199], ["O", "8f", 0.1255, 0.2711, 0.6566], ["O", "8f", 0.1399, -0.0329, 0.5326]], "relaxed_in": "r²SCAN", "starting_structure": "a calculated one from the Alexandria database"}, "ground_state": {"method": "r²SCAN", "program": "dft", "energy_above_hull_meV_per_atom": 42, "magnetic_order": "none"}, "notes_on_the_results": {"notes": ["The remaining notes are on the crystal's structure and ground state.", "The crystal's relaxation moved far from the starting structure."]}, "run_times": {"this_property": ["HSE06 single point (20 atoms, 12 k-points): 8 s on 16 vCPUs (AMD EPYC).", "HSE06 DFPT permittivity and Born charges with their ground state (20 atoms, 12 k-points, further k-points of its own for the field's response): 33 s on 16 vCPUs (AMD EPYC).", "Together these used 11 vCPU-minutes."]}}